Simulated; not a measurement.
{"formula": "HfZrSe6", "space_group": "Pm", "property": "orbital make-up of the electronic states", "method": {"name": "r²SCAN+rVV10, with Löwdin's projections of the states", "program": "our DFT code", "known_error": "In our tests on 61 crystals, our DFT code and VASP agreed within 0.05 eV on a centre and 1 point on a share nine times in ten, but another choice of orbitals often changes a share by 10 to 60% of itself, and typically moves a centre by 0.1 eV, or by 0.3 for an early metal's d and 0.7 for a metal's p."}, "notes": ["Our DFT code projects the states on free atoms' orbitals, made orthogonal by Löwdin's method, and our own script averages over energy, so counts and shares are approximate.", "A shell's centre is the mean energy of the middle 80% of its filled states, over all its element's atoms, and its marks are the means around their 10% and 90% points. Its count includes its share of the bonds, so a formally empty shell has one too.", "Energies are from the valence-band top, and states are counted down to −17 eV. A shell may have gaps between its marks, so its centre is a mean and needn't be a level. Weight in a distant band can pull a mark far out, and the centre too.", "The shares of the highest filled and the lowest empty state are means over any states that are degenerate with them. Those within 0.3 eV can differ, since a flatter band nearby can outweigh that state.", "The rest of the states lies in shells that aren't named, such as most elements' outer s, or in no orbital, as between the atoms. Most metals' empty p shells aren't projected on, so their neighbours' counts and shares take in part of that weight.", "These states are calculated without spin–orbit coupling, which would split Hf 5d and Se 4p."], "caution": "The crystal's structure or ground state is in some doubt; see the notes after the results.", "structure": {"cell": {"a": 5.421, "b": 3.744, "c": 9.48, "beta": 97.62}, "sites": [["Hf", "1a", 0, 0, 0], ["Zr", "1b", 0.4282, 0.5, 0.687], ["Se", "1a", 0.1682, 0, 0.5161], ["Se", "1a", 0.4775, 0, 0.8987], ["Se", "1a", 0.6003, 0, 0.5107], ["Se", "1b", 0.26, 0.5, 0.1687], ["Se", "1b", 0.8263, 0.5, 0.174], ["Se", "1b", 0.9518, 0.5, 0.7913]], "relaxed_in": "r²SCAN+rVV10", "starting_structure": "a calculated one from the Open Quantum Materials Database"}, "values": {"filled_shells": {"Hf 5d": {"electrons_per_atom": 2.8, "centre_eV": null, "lower_mark_eV": null, "upper_mark_eV": -0.9}, "Zr 4d": {"electrons_per_atom": 2.8, "centre_eV": null, "lower_mark_eV": null, "upper_mark_eV": -0.9}, "Se 4p": {"electrons_per_atom": 4.3, "centre_eV": -2.88, "lower_mark_eV": -5.3, "upper_mark_eV": -0.9}}, "shares_within_0.3_eV_of_the_valence_band_top_percent": {"Se 4p": 83, "Hf 5d": 8, "Zr 4d": 7, "the rest": 2}, "shares_within_0.3_eV_of_the_conduction_band_bottom_percent": {"Se 4p": 83, "Zr 4d": 5, "Hf 5d": 3, "the rest": 10}, "shares_of_the_highest_filled_state_percent": {"Se 4p": 90, "Zr 4d": 5, "Hf 5d": 4, "the rest": 1}, "shares_of_the_lowest_empty_state_percent": {"Se 4p": 82, "Zr 4d": 5, "Hf 5d": 3, "the rest": 10}}, "ground_state": {"method": "r²SCAN+rVV10", "program": "our DFT code", "energy_above_hull_meV_per_atom": 0, "magnetic_order": "none"}, "notes_on_the_results": {"notes": ["Part of Hf 5d lies far down, among the s bands, which pull its lower mark down to −11.0 eV, and can pull its centre too, which comes out at −3.30 eV, so neither is given as a value.", "Part of Zr 4d lies far down, among the s bands, which pull its lower mark down to −9.3 eV, and can pull its centre too, which comes out at −2.85 eV, so neither is given as a value.", "The remaining notes are on the crystal's structure and ground state.", "At its size, the gap in r²SCAN+rVV10 is typically 20 to 40% too narrow, by our tests, and can be under half the real one."]}, "run_times": {"this_property": ["Our DFT code, r²SCAN+rVV10 single point with density of states (8 atoms, 144 k-points, 990-point k-mesh for the density of states): 34 s on 16 vCPUs (AMD EPYC)."]}}